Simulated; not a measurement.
{"formula": "Y2CdSe4", "space_group": "Fd-3m", "property": "Bader charges", "method": {"name": "r²SCAN+rVV10, with Bader's analysis of the density", "program": "our DFT code", "known_error": "In our tests on over 100 crystals, our DFT code's and VASP's mean charges of an element differed by 0.01 e in the median, and by about 0.3 e at most, in perchlorates, where our DFT code's match a calculation with all the electrons."}, "notes": ["A Bader charge is not an oxidation state: in a salt it's usually smaller, and in an alloy it also counts how the atoms share the space.", "Our own script averages the atoms' charges, and gives any maximum of the density on a bond between two like atoms of a non-metal or metalloid to those atoms."], "caution": "The crystal's structure or ground state is in some doubt; see the notes after the results.", "values": {"mean_charges_e": {"Y": 1.98, "Cd": 0.9, "Se": -1.21}, "mean_basin_volumes_Å3": {"Y": 15.1, "Cd": 22.5, "Se": 36.6}}, "structure": {"origin_choice": 2, "cell": {"a": 11.681}, "sites": [["Y", "16c", 0, 0, 0], ["Cd", "8b", 0.375, 0.375, 0.375], ["Se", "32e", 0.2439, 0.2439, 0.2439]], "relaxed_in": "r²SCAN+rVV10", "starting_structure": "a calculated one from the Materials Project"}, "ground_state": {"method": "r²SCAN+rVV10", "program": "our DFT code", "energy_above_hull_meV_per_atom": 3, "magnetic_order": "none"}, "notes_on_the_results": {"notes": ["The remaining notes are on the crystal's structure and ground state.", "At its size, the gap in r²SCAN+rVV10 is typically 20 to 40% too narrow, by our tests, and can be under half the real one."]}, "run_times": {"this_property": ["Our DFT code, r²SCAN+rVV10 single point with Bader charges (14 atoms, 5×5×5 k-mesh): 23 s on 4 vCPUs (AMD EPYC)."]}}